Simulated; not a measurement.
{"formula": "Nb5GaSi2", "space_group": "I4/mcm", "property": "Bader charges", "method": {"name": "r²SCAN, with Bader's analysis of the density", "program": "our DFT code", "known_error": "In our tests on over 100 crystals, our DFT code's and VASP's mean charges of an element differed by 0.01 e in the median, and by about 0.3 e at most, in perchlorates, where our DFT code's match a calculation with all the electrons."}, "notes": ["A Bader charge is not an oxidation state: in a salt it's usually smaller, and in an alloy it also counts how the atoms share the space.", "Our own script averages the atoms' charges, and gives any maximum of the density on a bond between two like atoms of a non-metal or metalloid to those atoms.", "Electrons between the atoms, as in an electride, count as an atom's unless the density has a maximum there."], "caution": "The crystal's structure or ground state is in some doubt; see the notes after the results.", "structure": {"cell": {"a": 6.638, "c": 11.908}, "sites": [["Nb", "4c", 0, 0, 0], ["Nb", "16l", 0.1657, 0.6657, 0.1478], ["Ga", "4a", 0, 0, 0.25], ["Si", "8h", 0.3712, 0.8712, 0]], "relaxed_in": "r²SCAN", "starting_structure": "a calculated one from the Alexandria database"}, "values": {"mean_charges_e": {"Nb": 0.71, "Ga": -1.09, "Si": -1.22}, "mean_basin_volumes_Å3": {"Nb": 16.0, "Ga": 18.1, "Si": 16.6}}, "ground_state": {"method": "r²SCAN", "program": "our DFT code", "energy_above_hull_meV_per_atom": 0, "magnetic_order": "none"}, "notes_on_the_results": {"notes": ["The remaining notes are on the crystal's structure and ground state.", "Learned potentials relaxed some other structures of this formula and put them higher, and DFT didn't calculate them, so one may still be lower."]}, "run_times": {"this_property": ["Our DFT code, r²SCAN single point with Bader charges (16 atoms, 432 k-points): 13 s on 16 vCPUs (AMD EPYC)."]}}